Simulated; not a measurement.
{"material": "amorphous SiO₂/largely crystalline HfO₂ with an oxide layer of 50% Sn and 50% Ti, at 10.9×10¹⁴ cations/cm²", "family": "thinner and thicker dipole layers between amorphous silica and largely crystalline hafnia", "design": {"dopant": "Ti", "codopant": "Sn", "share": 50, "cations": 12}, "added_cations_1e14_per_cm2": {"Sn": 5.44, "Ti": 5.44}, "method": "Learned potentials made this structure. NEP89 quenched the two films, and PET-MAD relaxed them, and then, with every mass set to 25 u, melted the middle of the stack at 5000 K, held it at 3200 K for 4.5 ps, cooled it to 1400 K in 9 ps and then to 100 K, and relaxed it. r²SCAN at 500 eV (PAW, Γ point, dipole correction) then relaxed it for up to 12 steps, towards 0.12 eV/Å. Atoms tagged 0 stayed where the potentials put them, and those tagged 2 moved as one body. The undoped stacks' and crystalline oxides' values were calculated beforehand in the DFT code, with the same PAW files. A threshold shift is the vacuum step of a blank, which is the same stack with a layer of HfO₂, less this stack's. The blank's layer has as many cations as this one. What HSE06 adds to the blank is taken from a blank with eight. No cell was tested for whether bonds still join the silica to the hafnia.", "check_against_measurements": "At this dose the method failed its check. With La, Al and Y, mean shifts from the blank were 0.37 V off, where predicting no shift gives 0.29, though the three came out in the measured order. From the stack with no layer, which wasn't the check's zero, they were 0.20 V off. The measured values were interpolated or scaled from other doses, and the other elements and quantities are unchecked at this one. No measured shift was compared for Sn. Measured with Ti alone, in other stacks: about +0.25 V for 1 nm of its oxide (Maeng et al., Applied Physics Letters 96, 082905, 2010).", "limits": "There is no silicon channel, gate metal or fixed charge, and the layer was put at the interface by hand. The potentials have no explicit long-range electrostatics. PET-MAD's energies favour large dipoles more than r²SCAN's do, so it probably exaggerates differences between layers. The slab's free faces can set its gap. The melt's height is fixed by an assumed volume for each oxide, which the added thickness mostly repeats.", "note": "This is one small glass. Its step scatters from glass to glass by 0.6 to 1.2 V, depending on the layer, so only the mean of many is a prediction. A state's shares are as the DFT code divides it among the atoms, and another division would give other shares.", "zero_of_the_shifts": "The blank only adds HfO₂ to HfO₂, which should shift nothing, yet its vacuum step lies 0.41 ± 0.05 V from that of the stack with no layer, for an unknown cause. So the zero of these shifts is unsure by about that much, and those from the blank were mostly more negative than the measured ones. This layer's mean shift is negative from the blank and positive from the stack with no layer, so the calculation doesn't show which way it moves a threshold.", "threshold_shift_of_all_cells_V": {"mean": -0.137, "standard_error": 0.065, "cells": 120, "mean_from_the_stack_with_no_layer": 0.294}, "r2SCAN": {"vacuum_step_hafnia_less_silica_eV": -1.453, "slab_gap_eV": 2.572, "highest_filled_state_shares": {"Si": 0.0, "O": 0.95, "Hf": 0.05, "Ti": 0.0, "Sn": 0.0}, "lowest_empty_state_shares": {"Si": 0.05, "O": 0.54, "Hf": 0.0, "Ti": 0.07, "Sn": 0.34}, "threshold_shift_V": -0.131, "largest_force_left_eV_per_angstrom": 0.063, "dopants": {"Sn": {"effective_coordination_number": 4.69, "oxygen_bond_angstrom": 2.012, "share_of_its_oxygens_on_Si": 0.5, "share_of_its_oxygens_on_Hf": 0.38}, "Ti": {"effective_coordination_number": 4.23, "oxygen_bond_angstrom": 1.863, "share_of_its_oxygens_on_Si": 0.17, "share_of_its_oxygens_on_Hf": 0.65}}, "Si_O_Si_bridges": 39, "oxygens_on_one_Si": 18, "O_O_bonds": 0}, "structure_from_the_learned_potentials": {"cell_angstrom": [10.5, 10.5, 30.0], "elements": "Si Si O O O O O Si O O Si O O O Si O O O Si O O Si Si O O O O Si O O O O Si O Si O Si O Si O O O O O Si O Si Si Si O O Si Si O O O O O O Si O O O O O Si O Si Si O Si O O O O Hf O Hf Hf Hf O O O O O O Hf Hf Hf O O O Hf Hf Hf O O O O O Hf O O O O Hf Hf O O Hf O Hf O O O Hf Hf O O O Hf Hf O O Hf O Hf Hf O Hf O Hf O O O O O O O O O O O O O O O Ti Ti O O O Sn Sn O O O O O Sn Sn O Ti O O O O O Sn O O Ti Sn O Ti O O O Ti O", "tags": "000111010100000011001001000110110001111011011111100000000101101100010110222122122112112112122112112122221111222212121212121111222122111111112222111111111111111111111111111111111111", "positions_angstrom": [[7.484, 8.54, 5.976], [7.099, 0.85, 5.965], [1.597, 6.34, 5.634], [6.072, 1.034, 12.014], [2.873, 6.426, 18.656], [7.505, 8.542, 10.558], [4.735, 9.194, 8.643], [2.486, 10.29, 10.91], [6.748, 2.186, 5.099], [1.188, 0.665, 10.394], [2.865, 2.581, 6.101], [6.34, 3.605, 7.209], [8.898, 7.745, 6.023], [1.711, 3.65, 5.665], [1.023, 4.974, 6.276], [5.766, 0.5, 6.865], [4.85, 6.335, 10.84], [7.75, 2.916, 11.708], [5.43, 6.338, 5.74], [4.28, 2.982, 5.461], [9.199, 1.709, 13.501], [6.027, 9.98, 8.115], [9.657, 0.68, 7.795], [10.075, 2.588, 11.158], [5.428, 6.012, 7.355], [2.886, 7.628, 7.591], [1.308, 4.886, 7.878], [4.902, 4.82, 10.297], [2.122, 4.533, 12.46], [9.919, 5.189, 6.084], [6.334, 0.288, 9.513], [1.224, 6.209, 10.448], [6.574, 5.019, 7.992], [10.076, 2.051, 8.59], [5.82, 3.424, 5.668], [1.667, 3.201, 9.814], [5.355, 0.175, 10.862], [3.676, 2.587, 13.604], [1.37, 5.92, 12.065], [6.456, 7.503, 5.31], [4.861, 3.603, 11.281], [9.3, 5.535, 9.775], [7.07, 8.876, 7.524], [1.993, 7.139, 12.876], [5.485, 7.999, 17.437], [6.444, 4.783, 9.581], [8.902, 1.686, 11.921], [2.759, 3.884, 13.843], [8.877, 9.353, 10.307], [3.097, 2.569, 7.701], [2.08, 8.963, 5.505], [1.762, 10.338, 6.335], [2.645, 7.499, 5.986], [8.332, 1.097, 6.985], [2.472, 10.2, 7.779], [7.482, 9.965, 5.165], [10.321, 6.966, 8.035], [2.512, 8.92, 9.992], [4.007, 6.961, 5.297], [10.39, 6.761, 9.667], [8.892, 0.183, 11.324], [2.395, 1.121, 5.581], [9.244, 10.027, 8.862], [3.743, 4.683, 9.156], [0.201, 0.15, 6.665], [9.241, 6.435, 6.913], [7.943, 5.784, 7.605], [0.552, 2.074, 9.939], [3.154, 8.936, 8.513], [10.01, 8.161, 10.437], [2.471, 3.874, 8.598], [5.884, 4.93, 5.012], [5.57, 4.152, 22.971], [5.572, 7.652, 22.965], [8.098, 0.659, 23.165], [5.797, 7.548, 20.733], [8.095, 7.657, 23.162], [4.314, 0.652, 24.548], [3.859, 0.359, 18.156], [9.563, 4.155, 24.56], [2.844, 7.649, 23.156], [4.763, 5.613, 20.21], [9.282, 0.206, 20.692], [0.323, 0.665, 22.967], [1.544, 5.993, 21.188], [6.992, 5.952, 21.363], [4.315, 4.15, 24.554], [7.412, 0.593, 20.416], [8.408, 8.311, 15.958], [5.604, 2.404, 24.928], [9.414, 8.026, 14.174], [0.319, 4.152, 22.977], [9.564, 7.655, 24.549], [9.371, 2.418, 18.172], [6.139, 4.226, 20.765], [3.164, 2.398, 24.983], [1.457, 9.34, 21.273], [7.92, 10.273, 15.224], [0.355, 9.407, 24.911], [8.035, 2.887, 16.453], [1.732, 9.403, 23.444], [0.321, 7.651, 22.967], [2.848, 0.655, 23.158], [3.165, 9.4, 24.969], [6.805, 2.286, 21.36], [0.684, 0.591, 20.733], [0.726, 4.1, 20.793], [4.293, 3.175, 20.555], [8.414, 5.91, 24.982], [9.567, 0.656, 24.552], [5.574, 0.662, 22.969], [1.728, 2.402, 23.457], [1.502, 3.535, 14.848], [5.603, 9.403, 24.916], [5.335, 1.068, 16.94], [6.98, 5.905, 23.454], [6.189, 2.963, 17.446], [8.095, 4.156, 23.174], [2.441, 0.704, 16.887], [3.165, 5.905, 24.98], [4.22, 1.332, 21.133], [6.982, 9.407, 23.452], [9.907, 4.248, 17.314], [1.666, 8.735, 18.388], [5.425, 5.731, 14.795], [9.974, 1.306, 16.335], [4.312, 7.65, 24.544], [1.727, 5.9, 23.456], [8.416, 9.406, 24.98], [2.202, 7.717, 20.213], [0.354, 5.907, 24.928], [6.98, 2.406, 23.459], [5.348, 0.617, 19.722], [3.973, 8.291, 20.637], [4.302, 3.626, 17.826], [9.673, 3.294, 19.978], [6.936, 3.887, 18.995], [7.697, 1.378, 18.57], [6.805, 9.308, 21.245], [8.47, 6.656, 17.233], [8.416, 2.405, 24.988], [5.603, 5.904, 24.92], [0.356, 2.402, 24.931], [2.844, 4.151, 23.171], [5.068, 7.345, 13.474], [7.683, 6.241, 12.199], [1.565, 2.36, 21.404], [8.215, 5.152, 16.402], [8.937, 6.448, 13.687], [3.624, 5.03, 14.609], [6.227, 7.616, 18.786], [2.398, 8.63, 15.368], [5.544, 2.697, 12.92], [2.637, 7.51, 16.959], [1.883, 3.97, 19.227], [2.386, 9.918, 12.465], [9.876, 9.031, 16.933], [0.304, 1.044, 18.757], [6.365, 4.746, 16.426], [0.741, 10.341, 17.186], [6.125, 7.559, 11.66], [6.236, 4.386, 13.648], [8.522, 1.493, 15.159], [2.817, 0.683, 19.898], [10.205, 5.578, 12.446], [1.411, 6.092, 16.307], [4.207, 8.968, 17.762], [7.488, 6.531, 14.935], [3.301, 8.56, 13.579], [6.461, 8.854, 16.464], [9.532, 5.122, 14.951], [3.544, 4.624, 19.099], [8.619, 4.643, 11.302], [3.823, 0.671, 10.546], [0.574, 4.643, 15.93], [5.063, 9.196, 11.512], [6.506, 1.736, 14.618], [4.672, 6.898, 16.527], [5.934, 0.112, 15.37], [4.698, 9.931, 14.402]]}, "structure_after_r2SCAN": {"cell_angstrom": [10.5, 10.5, 30.0], "elements": "Si Si O O O O O Si O O Si O O O Si O O O Si O O Si Si O O O O Si O O O O Si O Si O Si O Si O O O O O Si O Si Si Si O O Si Si O O O O O O Si O O O O O Si O Si Si O Si O O O O Hf O Hf Hf Hf O O O O O O Hf Hf Hf O O O Hf Hf Hf O O O O O Hf O O O O Hf Hf O O Hf O Hf O O O Hf Hf O O O Hf Hf O O Hf O Hf Hf O Hf O Hf O O O O O O O O O O O O O O O Ti Ti O O O Sn Sn O O O O O Sn Sn O Ti O O O O O Sn O O Ti Sn O Ti O O O Ti O", "tags": "000111010100000011001001000110110001111011011111100000000101101100010110222122122112112112122112112122221111222212121212121111222122111111112222111111111111111111111111111111111111", "positions_angstrom": [[7.484, 8.54, 5.976], [7.099, 0.85, 5.965], [1.597, 6.34, 5.634], [6.002, 1.139, 11.981], [2.544, 6.486, 18.625], [7.467, 8.565, 10.55], [4.735, 9.194, 8.643], [2.455, 10.31, 10.88], [6.748, 2.186, 5.099], [1.148, 0.665, 10.376], [2.865, 2.581, 6.101], [6.34, 3.605, 7.209], [8.898, 7.745, 6.023], [1.711, 3.65, 5.665], [1.023, 4.974, 6.276], [5.766, 0.5, 6.865], [4.815, 6.398, 10.753], [7.698, 2.984, 11.668], [5.43, 6.338, 5.74], [4.28, 2.982, 5.461], [9.026, 1.744, 13.498], [6.027, 9.98, 8.115], [9.657, 0.68, 7.795], [10.043, 2.592, 11.166], [5.428, 6.012, 7.355], [2.886, 7.628, 7.591], [1.308, 4.886, 7.878], [4.86, 4.864, 10.263], [1.982, 4.556, 12.474], [9.919, 5.189, 6.084], [6.312, 0.321, 9.5], [1.155, 6.224, 10.46], [6.574, 5.019, 7.992], [10.076, 2.051, 8.59], [5.82, 3.424, 5.668], [1.652, 3.205, 9.82], [5.317, 0.244, 10.834], [3.524, 2.621, 13.609], [1.254, 5.949, 12.077], [6.456, 7.503, 5.31], [4.756, 3.682, 11.287], [9.232, 5.591, 9.783], [7.07, 8.876, 7.524], [1.875, 7.169, 12.881], [5.246, 8.045, 17.421], [6.415, 4.786, 9.58], [8.825, 1.736, 11.898], [2.601, 3.915, 13.858], [8.836, 9.387, 10.307], [3.097, 2.569, 7.701], [2.08, 8.963, 5.505], [1.762, 10.338, 6.335], [2.645, 7.499, 5.986], [8.332, 1.097, 6.985], [2.472, 10.2, 7.779], [7.482, 9.965, 5.165], [10.321, 6.966, 8.035], [2.508, 8.927, 9.989], [4.007, 6.961, 5.297], [10.343, 6.799, 9.67], [8.819, 0.222, 11.318], [2.395, 1.121, 5.581], [9.221, 10.039, 8.86], [3.72, 4.702, 9.118], [0.201, 0.15, 6.665], [9.241, 6.435, 6.913], [7.943, 5.784, 7.605], [0.526, 2.087, 9.951], [3.154, 8.936, 8.513], [9.974, 8.2, 10.441], [2.454, 3.865, 8.596], [5.884, 4.93, 5.012], [5.209, 4.215, 22.952], [5.211, 7.715, 22.946], [7.737, 0.722, 23.147], [5.468, 7.613, 20.727], [7.734, 7.72, 23.144], [3.953, 0.715, 24.53], [3.573, 0.381, 18.161], [9.202, 4.217, 24.542], [2.483, 7.712, 23.137], [4.424, 5.675, 20.202], [8.958, 0.237, 20.643], [-0.038, 0.728, 22.948], [1.216, 6.06, 21.162], [6.648, 6.01, 21.347], [3.954, 4.213, 24.535], [7.094, 0.667, 20.417], [8.185, 8.384, 15.948], [5.242, 2.467, 24.91], [9.277, 8.075, 14.216], [-0.042, 4.215, 22.959], [9.203, 7.718, 24.53], [9.082, 2.476, 18.165], [5.803, 4.286, 20.747], [2.803, 2.461, 24.964], [1.114, 9.39, 21.241], [7.698, 10.338, 15.218], [-0.006, 9.47, 24.893], [7.779, 2.937, 16.456], [1.371, 9.466, 23.425], [-0.04, 7.714, 22.948], [2.487, 0.718, 23.139], [2.804, 9.463, 24.951], [6.483, 2.36, 21.344], [0.353, 0.648, 20.731], [0.41, 4.167, 20.77], [3.968, 3.225, 20.53], [8.053, 5.973, 24.963], [9.206, 0.719, 24.533], [5.213, 0.725, 22.95], [1.367, 2.465, 23.438], [1.338, 3.572, 14.859], [5.242, 9.466, 24.897], [5.058, 1.127, 16.958], [6.619, 5.968, 23.435], [5.912, 3.033, 17.43], [7.734, 4.218, 23.156], [2.186, 0.784, 16.868], [2.804, 5.968, 24.961], [3.882, 1.393, 21.121], [6.621, 9.47, 23.434], [9.671, 4.301, 17.305], [1.432, 8.829, 18.333], [5.265, 5.787, 14.763], [9.733, 1.394, 16.328], [3.951, 7.712, 24.525], [1.366, 5.962, 23.438], [8.055, 9.469, 24.962], [1.864, 7.779, 20.19], [-0.007, 5.97, 24.909], [6.618, 2.469, 23.44], [5.031, 0.685, 19.716], [3.637, 8.335, 20.596], [4.034, 3.729, 17.798], [9.353, 3.38, 19.959], [6.627, 3.95, 18.989], [7.4, 1.455, 18.574], [6.46, 9.374, 21.234], [8.262, 6.729, 17.221], [8.055, 2.468, 24.969], [5.242, 5.967, 24.902], [-0.006, 2.465, 24.912], [2.483, 4.214, 23.152], [4.931, 7.388, 13.424], [7.578, 6.301, 12.196], [1.227, 2.425, 21.384], [8.015, 5.212, 16.412], [8.794, 6.504, 13.706], [3.471, 5.064, 14.606], [5.948, 7.661, 18.79], [2.226, 8.655, 15.328], [5.386, 2.752, 12.924], [2.41, 7.561, 16.928], [1.576, 4.02, 19.208], [2.339, 9.954, 12.438], [9.624, 9.125, 16.938], [0.01, 1.111, 18.754], [6.167, 4.821, 16.41], [0.49, 10.434, 17.185], [6.042, 7.619, 11.628], [6.108, 4.431, 13.647], [8.292, 1.563, 15.141], [2.501, 0.723, 19.888], [10.093, 5.637, 12.466], [1.166, 6.152, 16.239], [3.962, 9.01, 17.726], [7.306, 6.619, 14.911], [3.167, 8.581, 13.573], [6.246, 8.918, 16.489], [9.319, 5.129, 14.939], [3.233, 4.696, 19.069], [8.534, 4.718, 11.303], [3.778, 0.71, 10.51], [0.366, 4.663, 15.924], [5.044, 9.28, 11.507], [6.287, 1.793, 14.63], [4.454, 6.944, 16.496], [5.713, 0.181, 15.409], [4.536, 9.957, 14.41]]}, "run_times": ["melt and quench of 2 cells with the learned potential PET-MAD, 64 runs (180 atoms): 2,502 to 6,397 s each on 4 vCPUs (AMD EPYC, Intel Xeon).", "r²SCAN relaxation, 127 runs (180 atoms): 124 to 801 s each on 16 vCPUs (AMD EPYC, Intel Xeon).", "HSE06 single point, 4 runs (180 atoms): 538 to 1,555 s each on 16 vCPUs (AMD EPYC, Intel Xeon)."]}